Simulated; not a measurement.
{"formula": "K4MnCl6", "space_group": "Im-3m", "property": "orbital make-up of the electronic states", "method": {"name": "r²SCAN+U+rVV10 (U = 1.7 eV on Mn), with Löwdin's projections of the states", "program": "our DFT code", "known_error": "In our tests on eleven compounds of Cr to Ni, VASP's U, which acts on other orbitals than our DFT code's, gave the d states 1 to 9 points more of the valence edge, in one made the lowest empty state another band's, and moved the d states' centre up by up to 0.4 eV and the anion's p down by up to 0.6 in the five where those were compared, while another choice of orbitals often changes a share by 10 to 60% of itself."}, "notes": ["Our DFT code projects the states on free atoms' orbitals, made orthogonal by Löwdin's method, and our own script averages over energy, so counts and shares are approximate.", "A shell's centre is the mean energy of the middle 80% of its filled states, over all its element's atoms, and its marks are the means around their 10% and 90% points. Its count includes its share of the bonds, so a formally empty shell has one too.", "Energies are from the valence-band top, and states are counted down to −12 eV, or −17 for K 3p and Cl 3p. A shell may have gaps between its marks, so its centre is a mean and needn't be a level. Weight in a distant band can pull a mark far out, and the centre too.", "The U lowers the filled states of the shell that it acts on and raises the empty ones, so these figures depend on its size.", "The shares of the highest filled and the lowest empty state are means over any states that are degenerate with them. Those within 0.3 eV can differ, since a flatter band nearby can outweigh that state.", "The remaining notes are on the crystal's structure and ground state.", "A real form can lie above another if it is made at high pressure or temperature. DFT can also misrank two forms, as r²SCAN puts rutile above anatase, and hcp Co above bcc.", "In our tests on five chlorides and bromides, the gap in r²SCAN with a U was up to 1.5 eV too narrow.", "r²SCAN+U+rVV10 can choose the wrong magnetic order, or give one to a crystal that really has none."], "caution": "Some of these results are doubtful; see the notes after them.", "structure": {"cell": {"a": 8.789}, "sites": [["K", "8c", 0.25, 0.25, 0.25], ["Mn", "2a", 0, 0, 0], ["Cl", "12e", 0.2915, 0, 0]], "relaxed_in": "r²SCAN+U+rVV10 (U = 1.7 eV on Mn)", "starting_structure": "a calculated one from the Materials Project"}, "values": {"filled_shells": {"K 3p": {"electrons_per_atom": 6.0, "centre_eV": -12.45, "lower_mark_eV": -12.5, "upper_mark_eV": -12.3}, "Mn 3d": {"electrons_per_atom": 5.2, "centre_eV": -2.76, "lower_mark_eV": -3.8, "upper_mark_eV": -0.6}, "Cl 3p": {"electrons_per_atom": 5.7, "centre_eV": -2.05, "lower_mark_eV": -3.3, "upper_mark_eV": -1.3}}, "shares_within_0.3_eV_of_the_valence_band_top_percent": {"Cl 3p": 65, "Mn 3d": 33, "the rest": 1}, "shares_within_0.3_eV_of_the_conduction_band_bottom_percent": {"Cl 3p": 2, "Mn 3d": 2, "the rest": 96}, "shares_of_the_highest_filled_state_percent": {"Cl 3p": 67, "Mn 3d": 31, "the rest": 1}, "shares_of_the_lowest_empty_state_percent": {"the rest": 99}}, "ground_state": {"method": "r²SCAN+U+rVV10", "program": "our DFT code", "energy_above_hull_meV_per_atom": 65, "magnetic_order": "antiferromagnetic"}, "notes_on_the_results": {"notes": ["The highest energy at which K 3p holds most of the states is −12.16 eV, and the next band begins 8.10 eV above that.", "The rest of the states lies in shells that aren't named, such as most elements' outer s, or in no orbital, as between the atoms. At the conduction-band bottom it is so large that the named shells are a poor description. Most metals' empty p shells aren't projected on, so their neighbours' counts and shares take in part of that weight.", "The remaining notes are on the crystal's structure and ground state.", "The crystal lies 65 meV per atom above another structure of this formula, one built by analogy with a form of K₄MnBr₆, in space group R-3c.", "The spins lie 7.6 Å or more apart and hardly couple, so they would be paramagnetic at all but the lowest temperatures."]}, "run_times": {"this_property": ["Our DFT code, r²SCAN+U+rVV10 single point with density of states (22 atoms, 48 k-points, 320-point k-mesh for the density of states, spin-polarised): 67 s on 16 vCPUs (AMD EPYC)."]}}